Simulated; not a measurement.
{"formula": "CsCu2Sc3Se6", "space_group": "C2/m", "property": "spin–orbit splittings at the band edges", "method": {"name": "r²SCAN with spin–orbit coupling", "program": "dft", "known_error": "In our tests on 11 semiconductors with no atom heavier than tellurium, r²SCAN's split-off energies were typically 5% under the measured ones (in Carrier and Wei, arXiv:cond-mat/0403409), while its gaps are usually too narrow, and its spin splittings have had only one test against measurement (Sakano et al., arXiv:1205.3005)."}, "notes": ["The bands, and so the gap, were made self-consistent with spin–orbit coupling, with no atom moved.", "The crystal has an inversion, which with time reversal keeps every level twofold, so no band's spins are split.", "Coordinates of k are in the reciprocal axes of the conventional cell.", "The remaining notes are on the crystal's structure and ground state.", "r²SCAN puts Cu's and Ag's filled d levels too high, so such a compound's gap is typically 0.6 to 1.1 eV too narrow, and can close."], "caution": "Some of these results are doubtful; see the notes after them.", "structure": {"cell": {"a": 16.641, "b": 3.901, "c": 9.803, "beta": 113.16}, "sites": [["Cs", "2a", 0, 0, 0], ["Cu", "4i", 0.2848, 0, 0.0858], ["Sc", "2c", 0, 0, 0.5], ["Sc", "4i", 0.2857, 0, 0.3649], ["Se", "4i", 0.1433, 0, 0.433], ["Se", "4i", 0.2929, 0, 0.8469], ["Se", "4i", 0.4279, 0, 0.2965]], "relaxed_in": "r²SCAN", "starting_structure": "a calculated one, made by putting other elements into a structure from the Materials Project or the Crystallography Open Database and relaxing it with the learned potential PET-OMat"}, "values": {"r²SCAN_gap_without_the_coupling_eV": 0.85, "r²SCAN_gap_with_the_coupling_eV": 0.81, "valence_top_at": "Γ", "conduction_bottom_at": "zone-boundary point k = (0.5, 0.5, 0)", "valence_spin_splitting_meV": 0, "valence_spin_splitting_coefficient_α_eV_Å": 0, "conduction_spin_splitting_meV": 0, "conduction_spin_splitting_coefficient_α_eV_Å": 0}, "ground_state": {"method": "r²SCAN", "program": "dft", "energy_above_hull_meV_per_atom": 0, "magnetic_order": "none"}, "notes_on_the_results": {"notes": ["Without the coupling, the valence edge at Γ has three levels within 433 meV. With it, the second pair of levels there lies 280 meV lower than the first, and the third 519 meV lower. The closest fit to one threefold level has a split-off energy of 234 meV. That doesn't count as a value, since levels so far apart may be unrelated, and fit by chance.", "Without the coupling, the conduction edge isn't a threefold level that lies clear of the other bands, so it gets no split-off energy."]}, "run_times": {"this_property": ["r²SCAN+SOC single point with band energies (12 atoms, 60 k-points, with a search for the band edges over many further k-points): 31 s on 16 vCPUs (Intel Xeon)."]}}